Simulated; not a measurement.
{"formula": "C6H4BO2Br", "space_group": "C2/c", "property": "relaxed structure and formation energy", "method": {"name": "r²SCAN+rVV10", "program": "dft", "known_error": "On molecular and organic crystals with hydrogen in our tests, none with a Hubbard U, it put 14 formation energies 0.1 eV per atom below their measured enthalpies, and made volumes 5% too small, on average. Its competing phases and elements may have used any of our builds. Put on one zero, their energies agreed within 0.13 meV per atom in nine of ten, but about one magnetic run in fifty ended in another state."}, "notes": ["A learned potential took the relaxation's first steps, and DFT finished it. No distortion of lower symmetry was looked for, except any that an order of spins or orbitals brings, so the crystal may be unstable against one.", "The hull is built from a list of measured and predicted phases of these elements, in the same method. Most of those were relaxed by a learned potential and then loosely by DFT, which in a few left the potential's cell as it was.", "The formation energy leaves out zero-point energy, which matters with so much hydrogen.", "The cohesive energy is relative to free atoms, and not to free molecules.", "An organic compound can lie far above the hull and still keep, since its bonds change only over high barriers.", "A label such as C1 counts that element's sites, in the structure's order.", "Our list of phases has no other structure of this formula, so none was compared.", "In a crystal of molecules, the gap in r²SCAN+rVV10 was typically 35 to 45% narrower than by G₀W₀ in our tests."], "structure": {"cell": {"a": 10.611, "b": 9.956, "c": 7.048, "beta": 120.48}, "sites": [["C", "8f", 0.0704, 0.0115, 0.2665], ["C", "8f", 0.0703, 0.2252, 0.7655], ["C", "8f", 0.1443, 0.1055, 0.7826], ["H", "8f", 0.1252, 0.3192, 0.7775], ["H", "8f", 0.2534, 0.1048, 0.8063], ["B", "4e", 0, 0.2185, 0.25], ["O", "8f", 0.1167, 0.1425, 0.2781], ["Br", "4e", 0, 0.4093, 0.25]], "relaxed_in": "r²SCAN+rVV10", "before_relaxation": {"source": "a measured one from the Crystallography Open Database", "space_group": "C2/c", "cell": {"a": 10.725, "b": 10.068, "c": 7.208, "beta": 119.53}, "sites": [["C", "8f", 0.0697, 0.0136, 0.2661], ["C", "8f", 0.0697, 0.2205, 0.7648], ["C", "8f", 0.1429, 0.1023, 0.7821], ["H", "8f", 0.118, 0.302, 0.774], ["H", "8f", 0.234, 0.102, 0.805], ["B", "4e", 0, 0.2193, 0.25], ["O", "8f", 0.1157, 0.1445, 0.2774], ["Br", "4e", 0, 0.4078, 0.25]]}}, "values": {"formation_energy_eV_per_atom": -0.429, "energy_above_hull_meV_per_atom": 245, "cohesive_energy_eV_per_atom": 5.36, "band_gap_eV": 3.81, "gap_is_direct": false, "least_direct_gap_eV": 3.87, "density_g_per_cm3": 2.06, "volume_Å3_per_atom": 11.46, "magnetic_order": "none", "dimensions_of_bonding": 0, "is_polar": false, "nearest_neighbours_Å": {"C–H": 1.08, "B–O": 1.38, "C–C": 1.38, "B–Br": 1.9}, "neighbours": {"C1": "2 C at 1.38 and 1.39 Å and 1 O at 1.38 Å", "C2 and C3": "1 H at 1.08 Å and 2 C at 1.38 to 1.40 Å (C–C–C 116 to 122°)", "H1 and H2": "1 C at 1.08 Å", "B": "2 O at 1.38 Å (113° apart) and 1 Br at 1.90 Å", "O": "1 B at 1.38 Å and 1 C at 1.38 Å (B–O–C 104°)", "Br": "1 B at 1.90 Å"}, "lowest_mixture_of_other_formulas": [{"formula": "C", "share_of_atoms": 0.393}, {"formula": "B2O3", "space_group": "Cmc2_1", "share_of_atoms": 0.179, "formation_energy_eV_per_atom": -2.582, "structure_is_from": "the Materials Project"}, {"formula": "CH4", "space_group": "I-43m", "share_of_atoms": 0.179, "formation_energy_eV_per_atom": -0.258, "structure_is_from": "the Materials Project"}, {"formula": "(H3O)Br", "space_group": "R3m", "share_of_atoms": 0.179, "formation_energy_eV_per_atom": -0.827, "structure_is_from": "the Materials Project"}, {"formula": "HBr", "space_group": "Cmc2_1", "share_of_atoms": 0.071, "formation_energy_eV_per_atom": -0.264, "structure_is_from": "the Materials Project"}], "energy_above_that_mixture_meV_per_atom": 245}, "measured": ["Measured at 120 K: a = 10.725 Å, b = 10.068 Å, c = 7.208 Å and β = 119.53° (Coapes et al., Journal of the Chemical Society Dalton Transactions, 2001; COD 7010508). The relaxed volume is 5.2% smaller. In the measured cell, the relaxed fractional coordinates put every atom but H within 0.05 Å of its measured place, and every H within 0.21 Å. A measured place of H is often rough, above all where it was found with X-rays, which hardly see H and put it too near the atom that it is bonded to.", "Measured: volume 12.09 Å³/atom (120 K, diffraction)."], "notes_on_the_results": {"notes": ["Its volume ends 5% smaller than in the measured structure from which it began. The calculation leaves out thermal and zero-point expansion.", "The strongest bonds, judged by their lengths, form separate C₆H₄BO₂Br groups, and the shortest contact between those is H–H at 2.65 Å. Between atoms other than H it is C–C at 3.27 Å.", "The formation energy is relative to graphite, H₂ molecules, α-rhombohedral B, O₂ molecules and solid Br₂.", "The relaxed crystal is itself among the listed phases, and the Materials Project or the COD lists a sample in its space group.", "No moments survive from a start with parallel spins.", "The band gap is indirect, from Γ to a point near k = (0.54, 0, −0.39). The least direct gap lies at Γ. Here k is in the reciprocal axes of the conventional cell."]}, "run_times": {"relaxation_and_ground_state": ["r²SCAN+rVV10 single point (28 atoms, 3×3×3 k-mesh, spin-polarised): 8 s on 16 vCPUs (AMD EPYC).", "r²SCAN+rVV10 relaxation, 3 runs (28 atoms): from 7 s (36 k-points, 2 steps) to 16 s (3×3×3 k-mesh, 12 steps) on 16 vCPUs (AMD EPYC), summing to 32 s.", "r²SCAN+rVV10 single point with band energies, 3 runs (28 atoms, 36 k-points): from 6 s (bands at 15 k-points) to 16 s (bands at 89 k-points) on 16 vCPUs (AMD EPYC), summing to 29 s.", "Together these used 18 vCPU-minutes."]}}